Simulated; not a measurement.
{"material": "amorphous SiO₂/largely crystalline HfO₂ with an oxide layer of 50% Ga and 50% Y", "family": "dipole layers between amorphous silica and largely crystalline hafnia", "design": {"dopant": "Ga", "codopant": "Y", "share": 50}, "added_cations_1e14_per_cm2": {"Ga": 3.63, "Y": 3.63}, "method": "Learned potentials made this structure. NEP89 quenched the two films, and PET-MAD relaxed them, and then, with every mass set to 25 u, melted the middle of the stack at 5000 K, held it at 3200 K for 4.5 ps, cooled it to 1400 K in 9 ps and then to 100 K, and relaxed it. r²SCAN at 500 eV (PAW, Γ point, dipole correction) then relaxed it for up to 12 steps, towards 0.12 eV/Å. Atoms tagged 0 stayed where the potentials put them, and those tagged 2 moved as one body. The undoped stacks' and crystalline oxides' values were calculated beforehand in the DFT code, with the same PAW files. A threshold shift is the vacuum step of a blank, which is the same stack with a layer of HfO₂, less this stack's.", "check_against_measurements": "This method missed its check: for six elements, differences between mean shifts were 0.32 V off, where 0.25 was allowed and predicting no change gives 0.44. That supports a large change's direction, and not its size. The other quantities are unchecked. No measured shift was compared for Ga. Measured with Y alone, in other stacks: −0.14 V for 0.1 nm of its oxide, and −0.22 V for 0.7 nm (Zheng et al., IEEE Transactions on Electron Devices, 2022).", "limits": "There is no silicon channel, gate metal or fixed charge, and the layer was put at the interface by hand. The potentials have no explicit long-range electrostatics. PET-MAD's energies favour large dipoles more than r²SCAN's do, so it probably exaggerates differences between layers. The slab's free faces can set its gap. The melt's height is fixed by an assumed volume for each oxide, which the added thickness mostly repeats.", "note": "This is one small glass. Its step scatters from glass to glass by 0.6 to 1.2 V, depending on the layer, so only the mean of many is a prediction. A state's shares are as the DFT code divides it among the atoms, and another division would give other shares.", "zero_of_the_shifts": "The blank only adds HfO₂ to HfO₂, which should shift nothing, yet its vacuum step lies 0.26 ± 0.05 V from that of the stack with no layer, for an unknown cause. So the zero of these shifts is unsure by about that much, and those from the blank were mostly more negative than the measured ones. This layer's mean shift is negative from the blank and positive from the stack with no layer, so the calculation doesn't show which way it moves a threshold.", "threshold_shift_of_all_cells_V": {"mean": -0.249, "standard_error": 0.071, "cells": 126, "mean_from_the_stack_with_no_layer": 0.009}, "r2SCAN": {"vacuum_step_hafnia_less_silica_eV": -1.166, "slab_gap_eV": 3.935, "highest_filled_state_shares": {"O": 0.94, "Si": 0.04, "Hf": 0.0, "Ga": 0.0, "Y": 0.02}, "lowest_empty_state_shares": {"O": 0.53, "Si": 0.01, "Hf": 0.4, "Ga": 0.05, "Y": 0.01}, "threshold_shift_V": 0.712, "largest_force_left_eV_per_angstrom": 0.112, "dopants": {"Ga": {"effective_coordination_number": 4.59, "oxygen_bond_angstrom": 1.909, "share_of_its_oxygens_on_Si": 0.33, "share_of_its_oxygens_on_Hf": 0.83}, "Y": {"effective_coordination_number": 4.67, "oxygen_bond_angstrom": 2.231, "share_of_its_oxygens_on_Si": 0.68, "share_of_its_oxygens_on_Hf": 0.37}}, "Si_O_Si_bridges": 39, "oxygens_on_one_Si": 18, "O_O_bonds": 0}, "structure_from_the_learned_potentials": {"cell_angstrom": [10.5, 10.5, 29.0], "elements": "O O Si Si Si O O O Si O O Si O O Si O Si O Si Si O O O O O Si O Si O O O O Si O Si Si O O Si O O O O Si O O O O O O Si O O Si O O O O O O Si O Si O Si Si O O O Si Si O O O O O O O Hf O O Hf O Hf O Hf Hf O Hf O Hf Hf O O Hf O O O Hf O O O O O O Hf O O Hf O O Hf O O Hf O Hf O Hf O Hf Hf Hf O Hf O Hf O O O Hf O O O O O O O O O Hf O O Hf Ga Ga Ga Y O O O O O Y Y O Ga O O Y O O O O", "tags": "11100011100110011011101000011110000000100010011110101111001111101011100022111121112122111221121122212221122111211111211112212211121212112211111211111111111111111111", "positions_angstrom": [[1.393, 10.406, 10.382], [9.295, 0.836, 10.737], [9.838, 4.812, 11.65], [5.177, 0.056, 6.849], [10.236, 8.836, 7.234], [8.065, 0.122, 8.548], [0.888, 4.588, 11.443], [3.812, 0.836, 10.146], [8.233, 9.452, 15.479], [1.141, 4.42, 7.628], [4.697, 5.555, 5.668], [1.746, 3.21, 11.736], [7.032, 2.141, 11.115], [2.021, 5.082, 5.263], [1.091, 3.98, 6.062], [9.47, 6.397, 11.215], [5.1, 9.185, 15.106], [6.965, 6.523, 6.811], [9.05, 10.081, 9.712], [4.798, 4.958, 9.456], [1.235, 6.487, 9.334], [5.476, 10.496, 8.412], [7.919, 6.818, 9.182], [4.266, 1.364, 6.45], [8.49, 2.088, 6.819], [3.159, 6.142, 5.794], [2.283, 10.496, 5.478], [4.611, 10.047, 9.672], [3.306, 7.675, 11.721], [3.538, 8.756, 9.402], [5.011, 6.519, 9.93], [9.384, 10.019, 6.439], [2.674, 8.983, 5.992], [4.204, 9.258, 6.569], [2.622, 1.268, 6.462], [8.585, 3.684, 6.475], [8.774, 4.814, 7.656], [2.877, 6.382, 7.381], [2.238, 1.068, 9.698], [6.706, 0.15, 6.242], [2.934, 7.616, 5.11], [1.292, 8.655, 6.823], [2.254, 5.882, 14.141], [8.154, 0.487, 6.97], [1.854, 2.555, 5.883], [8.604, 8.858, 10.699], [3.227, 4.678, 9.273], [8.68, 8.39, 16.637], [5.375, 4.058, 10.638], [9.471, 7.399, 7.042], [6.038, 3.224, 11.858], [7.084, 4.106, 5.884], [7.089, 7.079, 11.866], [8.594, 2.14, 11.462], [1.534, 9.7, 14.93], [4.741, 5.107, 14.016], [10.009, 3.853, 5.629], [5.543, 4.683, 8.032], [2.209, 9.842, 18.205], [3.032, 3.919, 12.424], [8.156, 7.288, 10.687], [6.955, 4.355, 12.712], [3.194, 4.632, 13.874], [2.164, 1.002, 8.022], [4.385, 7.853, 10.546], [2.068, 5.464, 8.444], [9.115, 3.586, 10.895], [5.459, 9.108, 10.732], [5.156, 2.382, 12.85], [8.352, 6.4, 7.674], [6.032, 5.204, 6.558], [10.206, 9.215, 8.815], [9.423, 3.289, 22.246], [1.917, 10.15, 21.627], [5.114, 9.9, 19.188], [7.775, 6.487, 14.701], [7.862, 8.277, 19.384], [2.54, 6.712, 18.168], [3.36, 8.55, 22.075], [8.257, 2.468, 18.086], [7.559, 4.686, 20.281], [9.072, 6.166, 16.436], [10.002, 8.633, 23.89], [5.956, 3.594, 20.943], [1.948, 1.555, 23.552], [3.129, 1.513, 21.889], [6.239, 6.256, 13.507], [4.896, 5.524, 20.801], [4.237, 2.017, 18.396], [4.177, 3.332, 22.041], [8.734, 1.37, 22.041], [0.834, 10.491, 19.836], [10.098, 6.739, 18.104], [6.858, 4.706, 22.786], [5.85, 10.417, 21.0], [8.922, 4.184, 15.952], [9.814, 6.983, 22.004], [7.26, 7.696, 23.817], [5.985, 6.57, 22.865], [6.779, 3.201, 15.189], [9.928, 10.125, 21.75], [1.552, 3.505, 21.752], [2.029, 8.601, 23.705], [7.027, 1.889, 21.178], [5.163, 6.919, 18.52], [0.674, 6.876, 23.465], [1.771, 6.765, 21.767], [10.083, 1.665, 20.34], [6.928, 6.526, 19.449], [2.376, 4.938, 20.04], [1.94, 4.98, 23.775], [9.611, 7.206, 13.51], [0.564, 1.908, 15.635], [3.015, 3.451, 15.016], [9.71, 1.587, 17.155], [8.85, 0.447, 15.694], [8.767, 5.193, 22.006], [5.459, 3.803, 18.885], [0.662, 3.318, 19.917], [3.129, 1.36, 16.706], [1.054, 6.7, 19.65], [3.071, 5.126, 22.066], [0.56, 3.338, 23.446], [5.659, 1.99, 17.095], [8.43, 8.493, 22.412], [9.944, 1.373, 23.733], [3.85, 8.538, 18.478], [10.283, 5.081, 20.273], [4.784, 1.659, 20.342], [7.427, 10.286, 22.409], [3.876, 5.308, 18.806], [9.964, 5.164, 23.786], [9.976, 10.428, 18.23], [5.444, 8.341, 21.628], [7.475, 6.861, 21.459], [0.262, 8.544, 19.77], [3.99, 6.716, 23.127], [4.355, 10.474, 22.313], [4.391, 10.44, 14.442], [7.418, 5.621, 17.664], [7.039, 3.596, 17.146], [2.219, 1.666, 19.962], [3.225, 3.697, 17.748], [0.736, 10.223, 23.339], [8.25, 3.709, 14.118], [1.963, 2.877, 16.451], [9.378, 8.572, 18.398], [2.52, 7.91, 13.834], [1.094, 2.116, 12.708], [0.664, 2.939, 17.932], [6.615, 9.51, 15.544], [8.855, 9.039, 14.028], [9.474, 4.975, 13.236], [4.843, 2.029, 14.877], [1.365, 8.255, 10.482], [1.912, 2.542, 10.257], [2.493, 10.173, 16.36], [4.031, 8.909, 16.39], [5.023, 7.846, 14.18], [0.092, 0.682, 13.892], [8.821, 2.126, 13.102], [0.666, 8.103, 12.615], [10.457, 6.842, 15.16], [2.955, 8.143, 20.205]]}, "structure_after_r2SCAN": {"cell_angstrom": [10.5, 10.5, 29.0], "elements": "O O Si Si Si O O O Si O O Si O O Si O Si O Si Si O O O O O Si O Si O O O O Si O Si Si O O Si O O O O Si O O O O O O Si O O Si O O O O O O Si O Si O Si Si O O O Si Si O O O O O O O Hf O O Hf O Hf O Hf Hf O Hf O Hf Hf O O Hf O O O Hf O O O O O O Hf O O Hf O O Hf O O Hf O Hf O Hf O Hf Hf Hf O Hf O Hf O O O Hf O O O O O O O O O Hf O O Hf Ga Ga Ga Y O O O O O Y Y O Ga O O Y O O O O", "tags": "11100011100110011011101000011110000000100010011110101111001111101011100022111121112122111221121122212221122111211111211112212211121212112211111211111111111111111111", "positions_angstrom": [[1.425, 10.381, 10.377], [9.373, 0.773, 10.709], [9.888, 4.75, 11.541], [5.177, 0.056, 6.849], [10.236, 8.836, 7.234], [8.065, 0.122, 8.548], [0.947, 4.554, 11.4], [3.827, 0.788, 10.159], [8.305, 9.298, 15.408], [1.141, 4.42, 7.628], [4.697, 5.555, 5.668], [1.804, 3.175, 11.679], [7.102, 2.048, 11.02], [2.021, 5.082, 5.263], [1.091, 3.98, 6.062], [9.523, 6.33, 11.101], [5.193, 9.018, 14.916], [6.965, 6.523, 6.811], [9.05, 10.048, 9.693], [4.804, 4.923, 9.453], [1.214, 6.48, 9.309], [5.476, 10.496, 8.412], [7.885, 6.818, 9.162], [4.266, 1.364, 6.45], [8.49, 2.088, 6.819], [3.159, 6.142, 5.794], [2.283, 10.496, 5.478], [4.638, 10.01, 9.676], [3.309, 7.606, 11.684], [3.583, 8.708, 9.384], [5.069, 6.459, 9.987], [9.384, 10.019, 6.439], [2.674, 8.983, 5.992], [4.204, 9.258, 6.569], [2.622, 1.268, 6.462], [8.585, 3.684, 6.475], [8.774, 4.814, 7.656], [2.877, 6.382, 7.381], [2.266, 1.039, 9.685], [6.706, 0.15, 6.242], [2.934, 7.616, 5.11], [1.292, 8.655, 6.823], [2.346, 5.683, 14.168], [8.154, 0.487, 6.97], [1.854, 2.555, 5.883], [8.605, 8.825, 10.677], [3.226, 4.695, 9.284], [8.772, 8.225, 16.548], [5.392, 3.94, 10.556], [9.471, 7.399, 7.042], [6.087, 3.114, 11.757], [7.084, 4.106, 5.884], [7.215, 7.008, 11.892], [8.658, 2.078, 11.391], [1.612, 9.55, 14.804], [4.837, 4.939, 14.016], [10.009, 3.853, 5.629], [5.543, 4.683, 8.032], [2.404, 9.613, 18.055], [3.115, 3.864, 12.33], [8.2, 7.247, 10.658], [7.006, 4.243, 12.588], [3.301, 4.464, 13.825], [2.164, 1.002, 8.022], [4.416, 7.806, 10.546], [2.068, 5.464, 8.444], [9.188, 3.507, 10.795], [5.483, 9.066, 10.734], [5.204, 2.269, 12.74], [8.352, 6.4, 7.674], [6.032, 5.204, 6.558], [10.206, 9.215, 8.815], [9.74, 3.051, 22.05], [2.234, 9.912, 21.432], [5.353, 9.672, 18.98], [7.843, 6.331, 14.662], [8.073, 8.115, 19.32], [2.75, 6.484, 17.976], [3.677, 8.312, 21.88], [8.462, 2.272, 17.955], [7.842, 4.468, 20.076], [9.214, 5.985, 16.31], [10.319, 8.396, 23.695], [6.276, 3.359, 20.76], [2.265, 1.317, 23.356], [3.446, 1.276, 21.694], [6.322, 6.082, 13.467], [5.244, 5.342, 20.609], [4.463, 1.779, 18.247], [4.494, 3.094, 21.846], [9.052, 1.133, 21.846], [1.114, 10.233, 19.667], [10.285, 6.552, 17.958], [7.176, 4.468, 22.591], [6.167, 10.172, 20.789], [9.089, 4.018, 15.822], [10.131, 6.746, 21.809], [7.578, 7.459, 23.621], [6.302, 6.332, 22.67], [6.889, 3.109, 15.081], [10.245, 9.887, 21.555], [1.87, 3.268, 21.557], [2.346, 8.364, 23.51], [7.34, 1.658, 20.993], [5.386, 6.727, 18.314], [0.992, 6.638, 23.27], [2.088, 6.527, 21.571], [10.374, 1.426, 20.145], [7.114, 6.334, 19.337], [2.683, 4.71, 19.857], [2.258, 4.743, 23.579], [9.63, 7.114, 13.39], [0.733, 1.66, 15.521], [3.133, 3.2, 14.861], [9.899, 1.358, 17.047], [8.936, 0.288, 15.622], [9.085, 4.955, 21.811], [5.683, 3.566, 18.732], [0.947, 3.081, 19.75], [3.312, 1.145, 16.579], [1.306, 6.474, 19.469], [3.389, 4.888, 21.871], [0.877, 3.1, 23.251], [5.882, 1.75, 16.948], [8.748, 8.255, 22.216], [10.261, 1.135, 23.538], [4.092, 8.33, 18.267], [10.578, 4.846, 20.096], [5.09, 1.404, 20.167], [7.745, 10.049, 22.214], [4.115, 5.098, 18.576], [10.281, 4.926, 23.591], [10.201, 10.195, 18.094], [5.762, 8.103, 21.433], [7.798, 6.612, 21.291], [0.517, 8.302, 19.627], [4.307, 6.479, 22.932], [4.673, 10.236, 22.118], [4.524, 10.289, 14.253], [7.599, 5.428, 17.555], [7.225, 3.401, 17.043], [2.52, 1.443, 19.761], [3.474, 3.486, 17.548], [1.053, 9.985, 23.144], [8.354, 3.594, 14.022], [2.14, 2.66, 16.315], [9.577, 8.361, 18.278], [2.525, 7.717, 13.797], [1.149, 2.074, 12.639], [0.884, 2.742, 17.773], [6.683, 9.33, 15.455], [8.895, 8.917, 13.94], [9.489, 4.894, 13.116], [5.007, 1.849, 14.761], [1.4, 8.239, 10.448], [1.944, 2.525, 10.197], [2.598, 9.997, 16.218], [4.112, 8.7, 16.176], [5.108, 7.681, 14.001], [0.193, 0.55, 13.746], [8.893, 2.034, 13.022], [0.698, 8.017, 12.544], [10.536, 6.725, 14.999], [3.252, 7.922, 20.009]]}, "run_times": ["melt and quench of 2 cells with the learned potential PET-MAD, 64 runs (164 atoms): 1,965 to 5,488 s each on 4 vCPUs (AMD EPYC, Intel Xeon).", "r²SCAN relaxation, 127 runs (164 atoms): 103 to 983 s each on 16 vCPUs (AMD EPYC, Intel Xeon).", "HSE06 single point, 4 runs (164 atoms): 441 to 606 s each on 16 vCPUs (AMD EPYC)."]}